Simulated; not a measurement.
{"formula": "AuSn", "space_group": "P6_3/mmc", "property": "relaxed structure and ground state", "method": {"name": "PBE", "program": "VASP 6.6.1", "in_general": "The crystal is relaxed with density functional theory in VASP, a plane-wave PAW code, using PBE, a GGA functional, with spin. DFT starts from a learned potential's guess (PET-MAD or PET-OMat) where that lies near the starting structure, and from the starting structure too where the guess goes far. A few collinear magnetic orders are tried wherever a moment survives, and the relaxation keeps the starting symmetry unless such an order lowers it. All this is at 0 K, for perfectly ordered crystals, without zero-point energy, spin–orbit coupling, a Hubbard U or long-range dispersion forces. VASP gives the energies, forces and stresses, and our own optimiser moves the atoms and the cell, with the stress corrected for the finite cutoff."}, "values": {"volume_Å3_per_atom": 23.89, "density_g_per_cm3": 10.97, "formation_energy_eV_per_atom": -0.186, "band_gap_eV": 0.0, "magnetic_order": "none"}, "structure": {"cell": {"a": 4.411, "c": 5.671}, "sites": [["Au", "2a", 0, 0, 0], ["Sn", "2c", "1/3", "2/3", 0.25]], "relaxed_in": "PBE", "starting_structure": "a measured one from the Crystallography Open Database", "before_relaxation": {"space_group": "P6_3/mmc", "cell": {"a": 4.323, "c": 5.523}, "sites": [["Au", "2a", 0, 0, 0], ["Sn", "2c", "1/3", "2/3", 0.25]]}}, "measured": ["Measured at an unlisted temperature: a = 4.323 Å and c = 5.523 Å (Zeitschrift für Physikalische Chemie, Abteilung B: Chemie der Elementarprozesse, Aufbau der Materie 14, 91, 1931; COD 1510301). Cells that old were often given in kX units, and so may be 0.2% too short. The relaxed volume is 6.9% larger."], "notes_on_the_results": {"notes": ["Relaxed AuSn: space group P6_3/mmc, 4 atoms in the primitive cell, 23.89 Å³ per atom, 10.97 g/cm³", "Neighbours: Au has 2 Au at 2.84 Å and 6 Sn at 2.91 Å. Sn has 6 Au at 2.91 Å. The shortest Sn–Sn distance is 3.81 Å.", "Formation energy: −0.186 eV per atom, from fcc Au (space group Fm-3m) and grey Sn (space group Fd-3m).", "Magnetism: no moments. No lower state came from starting with parallel spins.", "Band gap (PBE): none, so it is a metal. The density of states at the Fermi level, averaged over about 0.1 eV, is 0.34 per eV per atom."]}, "run_times": {"this_calculation": ["VASP, PBE single point, 3 runs (4 atoms, light settings): from 11 s (294 k-points) to 30 s (294 k-points, spin-polarised) on 16 vCPUs, summing to 57 s.", "The learned potential PET-OMat, finite-difference Hessian to precondition DFT's relaxation, 2 runs (4 atoms): 8 to 9 s each on 4 vCPUs (Intel Xeon).", "VASP, PBE relaxation, 2 runs (4 atoms, 3 steps): 31 s (294 k-points) and 99 s (1,440 k-points) on 16 vCPUs (AMD EPYC).", "VASP, PBE single point with band energies (4 atoms, 567 k-points, bands at 114 k-points): 35 s on 16 vCPUs (Intel Xeon).", "Together these used 60 vCPU-minutes."]}}